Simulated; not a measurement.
{"formula": "Cr6FeRh5", "space_group": "Immm", "property": "orbital make-up of the electronic states", "method": {"name": "r²SCAN, with Löwdin's projections of the states", "program": "our DFT code", "known_error": "In our tests on 61 crystals, our DFT code and VASP agreed within 0.05 eV on a centre and 1 point on a share nine times in ten, but another choice of orbitals often changes a share by 10 to 60% of itself, and typically moves a centre by 0.1 eV, or by 0.3 for an early metal's d and 0.7 for a metal's p."}, "notes": ["Our DFT code projects the states on free atoms' orbitals, made orthogonal by Löwdin's method, and our own script averages over energy, so counts and shares are approximate.", "A shell's centre is the mean energy of the middle 80% of its filled states, over all its element's atoms, and its marks are the means around their 10% and 90% points. Its count includes its share of the bonds, so a formally empty shell has one too.", "Energies are from the Fermi level, and states are counted down to −12 eV, or −17 for Cr 3d. A shell may have gaps between its marks, so its centre is a mean and needn't be a level. Weight in a distant band can pull a mark far out, and the centre too.", "Densities of states are of both spins, and are converged to about 5%, except beside narrow peaks and in dips. Those at the Fermi level are averaged over about 0.1 eV, so beside a steep edge they take in its tail.", "The rest of the states lies in shells that aren't named, such as most elements' outer s, or in no orbital, as between the atoms. Most metals' empty p shells aren't projected on, so their neighbours' counts and shares take in part of that weight.", "The remaining notes are on the crystal's structure and ground state.", "r²SCAN puts the magnetic metals Cr, Fe and Co too low in energy beside many of their compounds, so one that has been made can seem unstable, most of all where that element is among its competing phases.", "r²SCAN can give a metal moments that are too large, or that the real one lacks, and can choose the wrong order.", "r²SCAN's large moments on Cr made several metals' volumes over 5% too large in our tests."], "structure": {"cell": {"a": 3.85, "b": 7.622, "c": 11.09}, "sites": [["Cr", "4g", 0, 0.2667, 0], ["Cr", "8l", 0, 0.2462, 0.3334], ["Fe", "2b", 0, 0.5, 0.5], ["Rh", "2c", 0.5, 0.5, 0], ["Rh", "4i", 0, 0, 0.1502], ["Rh", "4j", 0.5, 0, 0.3254]], "relaxed_in": "r²SCAN", "starting_structure": "a calculated one from the Alexandria database"}, "values": {"filled_shells": {"Cr 3d": {"electrons_per_atom": 4.9, "centre_eV": -1.96, "lower_mark_eV": -4.3, "upper_mark_eV": -0.5}, "Fe 3d": {"electrons_per_atom": 6.5, "centre_eV": -3.39, "lower_mark_eV": -4.9, "upper_mark_eV": -1.0}, "Rh 4d": {"electrons_per_atom": 8.3, "centre_eV": -2.85, "lower_mark_eV": -4.7, "upper_mark_eV": -0.8}}, "states_at_the_fermi_level_per_eV_per_atom": 0.94, "mean_states_per_eV_per_atom_in_ranges_from_the_fermi_level": {"−1.5 to 0 eV": 1.42, "−0.3 to 0 eV": 1.03, "0 to 0.3 eV": 0.79, "0 to 1.5 eV": 0.69}, "shares_at_the_fermi_level_percent": {"Cr 3d": 45, "Rh 4d": 30, "Fe 3d": 5, "the rest": 20}, "states_at_the_fermi_level_per_eV_per_atom_of_its_element": {"Cr 3d": 0.83, "Fe 3d": 0.59, "Rh 4d": 0.67}}, "ground_state": {"method": "r²SCAN", "program": "our DFT code", "energy_above_hull_meV_per_atom": 55, "magnetic_order": "antiferromagnetic"}, "notes_on_the_results": {"notes": ["Within 1.5 eV of the Fermi level the density of states, per eV and atom and averaged over about 0.1 eV, is highest (1.75) at −1.15 eV. Within 1.5 eV of the Fermi level it is lowest (0.27) at the upper end of that range."]}, "run_times": {"this_property": ["Our DFT code, r²SCAN single point with density of states (24 atoms, 180 k-points, 918-point k-mesh for the density of states, spin-polarised): 7.5 min on 16 vCPUs (Intel Xeon)."]}}